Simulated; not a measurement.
{"material": "amorphous Si₅₁Ca₄₉ oxynitride with 34% N", "family": "silicate glasses and oxynitrides", "design": {"base": "Si", "second": "Ca", "second_percent": 49, "third": null, "third_percent": 0, "fourth": null, "fourth_percent": 0, "nitrogen": 34}, "nominal_atomic_percent": {"Ca": 21.39, "N": 19.16, "O": 37.19, "Si": 22.26}, "method": "The learned potential PET-MAD-S 1.6 cooled 6 melts of about 101 atoms (starting temperature 3700 to 4100 K) at 82 to 91 K/ps, with its pressure corrected to DFT's, to 45% of their starting temperature, and then to 300 K in a few ps. r²SCAN+rVV10 then relaxed each glass's atoms and volume at 0 K. Springs kept the hot anions from pairing. So fast a quench leaves more disorder than a real glass has, and the composition may really crystallise or unmix. VASP then calculated the cells in r²SCAN+rVV10 at one k-point, without spin. A cell counts as relaxed if no force is over 0.15 eV/Å. A learned potential proposes how the ions follow a strain or a field, and directions in which it slides are pinned. That can leave one cell's modulus a fifth too high. The moduli are Voigt's averages, an upper bound. Neighbours are counted within 1.32 times the cation's usual distance to its three nearest anions, and their means are over the cations. The mean bond length averages each kind of bond's median. The formation energy is from the elements' crystals and molecules, whose runs had their own cutoff and k-meshes, with no correction. The electrons' responses are plain r²SCAN's. The spectrum is of independent electrons on a finer mesh, with the empty bands raised by HSE06's shift. Tauc's line is fitted where α is 30,000 to 200,000 per cm, and no gap is given where it ends well below the cells' lowest transitions. The index is at 633 nm, from ε∞ in a finite field, with that spectrum's dispersion.", "check_against_measurements": {"summary": "Against measurements on dense films and bulk glasses of oxides and oxynitrides, this method's mean error, and its root-mean-square error in a change, were: density 1% low and 5% (45 cases); Young's modulus 18% low and 21% (29 cases); index 1% high and 3% (34 cases); dielectric constant κ 3% low and 37% (76 cases); Tauc gap 13% low and 23% (31 cases, and 1 with no value). Over amorphous materials of all sorts, they were 1% high and 2% for 50 bond lengths, and 1% high and 13% for 53 coordination numbers. No formation energy or thermal conductivity was compared.", "properties": {"density": {"bar": "met", "least_change_taken_as_resolved": "12%"}, "Young's modulus": {"bar": "missed, with an error in a change of 21% (23% among films), against a bar of 11% and 64% for predicting no change", "least_change_taken_as_resolved": "26%"}, "refractive index": {"bar": "missed, with an error in a change of 4.1% among films, against a bar of 3.5% and 19% for predicting no change", "least_change_taken_as_resolved": "7%"}, "dielectric constant κ": {"bar": "missed, with an error in a change of 37% (45% among films), against a bar of 15% and 90% for predicting no change", "least_change_taken_as_resolved": "45%"}, "Tauc gap": {"bar": "missed, with an error in a change of 23%, against a bar of 9% and 39% for predicting no change", "least_change_taken_as_resolved": "26%"}, "mean bond length": {"bar": "missed, with an error in a change of 2.7% among films, against a bar of 2% and 22% for predicting no change", "least_change_taken_as_resolved": "4%"}, "mean coordination number": {"bar": "missed, with an error in a change of 13% (15% among films), against a bar of 10% and 69% for predicting no change", "least_change_taken_as_resolved": "17%"}}}, "density_g_per_cm3": {"mean": 2.901, "standard_error": 0.013, "cells": 6}, "youngs_modulus_gpa": {"mean": 97.108, "standard_error": 5.842, "cells": 6}, "refractive_index": {"mean": 1.801, "standard_error": 0.004, "cells": 4}, "static_dielectric_constant": {"mean": 10.921, "standard_error": 0.411, "cells": 4}, "tauc_gap_ev": {"mean": 4.84, "standard_error": 0.052, "cells": 4}, "mean_coordination": {"mean": 5.008, "standard_error": 0.04, "cells": 6}, "mean_bond_length_angstrom": {"mean": 2.12, "standard_error": 0.009, "cells": 6}, "formation_energy_ev_per_atom": {"mean": -2.543, "standard_error": 0.004, "cells": 6}, "reuss_lower_bound_on_youngs_modulus_gpa": 87.556, "neighbours": {"Ca": {"N": {"number": 1.76, "median_distance_angstrom": 2.49}, "O": {"number": 4.318, "median_distance_angstrom": 2.398}}, "N": {"Ca": {"number": 1.957, "median_distance_angstrom": 2.49}, "Si": {"number": 2.086, "median_distance_angstrom": 1.701}}, "O": {"Ca": {"number": 2.476, "median_distance_angstrom": 2.398}, "Si": {"number": 1.316, "median_distance_angstrom": 1.656}}, "Si": {"N": {"number": 1.793, "median_distance_angstrom": 1.701}, "O": {"number": 2.193, "median_distance_angstrom": 1.656}}}, "spectrum": {"note": "Near and below the gap it includes the defect states that so fast a quench leaves.", "photon_energy_ev": [3.8, 4.3, 4.8, 5.3, 5.8, 6.3, 6.8, 7.3, 7.8], "epsilon_2": [0.0, 0.012, 0.04, 0.144, 0.37, 0.8, 1.279, 1.825, 2.354]}, "notes_on_the_results": {"remarks": ["HSE06's highest filled and lowest empty levels at Γ, which may be a defect's, lie 3.93, 3.90, 4.38, 4.12 eV apart in the cells. It puts the six levels on each side of the gap 1.00 eV further apart, on average, than r²SCAN does.", "Tauc's line is fitted to the cells' mean r²SCAN spectrum of independent electrons, raised by that much, where α is 30,000 to 200,000 cm⁻¹. α first reaches 10,000 cm⁻¹ at 5.00 eV and 100,000 cm⁻¹ at 6.20 eV.", "The cells' own indices are 1.804, 1.810, 1.797, 1.793, and those cells' mean density is 2.906 g/cm³."]}, "run_times": ["melt and quench on the learned potential PET-MAD-S 1.6 (with VASP's single points, to correct its pressure), 6 runs (96 to 103 atoms): 7,054 to 10,875 s each on 4 vCPUs (AMD EPYC).", "r²SCAN+rVV10 relaxation in VASP, 6 runs (96 to 103 atoms): 418 to 603 s each on 16 vCPUs (AMD EPYC).", "r²SCAN response to a field in VASP, 4 runs (96 to 103 atoms): 1,016 to 2,042 s each on 16 vCPUs (AMD EPYC, Intel Xeon).", "r²SCAN response to a field in VASP (again, by damped steps, as the Born charges had missed their sum rule) (103 atoms): 3,196 s on 16 vCPUs (AMD EPYC).", "r²SCAN+rVV10 force constants in VASP, 4 runs (96 to 103 atoms): 310 to 805 s each on 16 vCPUs (AMD EPYC).", "r²SCAN+rVV10 elastic constants in VASP, 6 runs (96 to 103 atoms): 794 to 1,726 s each on 16 vCPUs (AMD EPYC, Intel Xeon).", "HSE06 levels in VASP, 4 runs (96 to 103 atoms): 137 to 289 s each on 16 vCPUs (AMD EPYC, Intel Xeon).", "r²SCAN optical spectrum in VASP, 4 runs (96 to 103 atoms): 545 to 930 s each on 16 vCPUs (AMD EPYC, Intel Xeon)."]}